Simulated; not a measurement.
{"formula": "Dy3SbO3", "space_group": "C2/m", "property": "relaxed structure and formation energy", "method": {"name": "r²SCAN", "program": "our DFT code", "known_error": "On compounds of trivalent lanthanides with 4f in the core in our tests, it missed measured volumes by 1.5% and five formation enthalpies by 0.1 eV per atom on average. Its competing phases and elements may have used any of our builds. Put on one zero, their energies agreed within 0.13 meV per atom in nine of ten, but about one magnetic run in fifty ended in another state."}, "notes": ["A learned potential took the relaxation's first steps, and DFT finished it. No distortion of lower symmetry was looked for, except any that an order of spins or orbitals brings, so the crystal may be unstable against one.", "The values with spin–orbit coupling rest on a further run, with no atom moved. All the others leave it out. In our tests on six compounds, our DFT code and VASP differed by 0.01 eV per atom on average in the coupling's effect on the formation energy.", "The hull is built from a list of measured and predicted phases of these elements, in the same method. Most of those were relaxed by a learned potential and then loosely by DFT, which in a few left the potential's cell as it was.", "A label such as Dy1 counts that element's sites, in the structure's order.", "Our list of phases has no other structure of this formula, so none was compared.", "Dy is calculated as trivalent, with its 4f electrons held in the core, so their moment and levels are left out. Its PAW file is pslibrary's, regenerated with an added f projector that was set by agreement with VASP.", "Holding 4f in the core leaves false steps in formation energy from one lanthanide to the next. In our tests against measurement, and relative to La₂O₃, the sesquioxides in plain r²SCAN are bound too weakly by 0.4 eV for each Pr, 0.25 for Nd and 0.1 for Sm, and too strongly by up to 0.1 for Tb to Er and 0.2 for Tm. Gd's and Lu's, with 4f in the valence, are 0.15 and 0.2 too weak on that scale. The steps are smaller in alloys. The energy above the hull mostly cancels these steps. A frozen 4f shell overstates the lanthanides' contraction. In our r²SCAN tests against measured cells, insulators' volumes were typically 2% too large with Pr or Nd and 1 to 2% too small with Dy to Tm, against 0.5% too large with Y, La or Lu.", "Its values with spin–orbit coupling are our DFT code's without it, plus the changes that VASP finds in r²SCAN, since our DFT code can't add it with our PAW files that hold 4f electrons in the core."], "caution": "Some of these results are doubtful; see the notes after them.", "values": {"formation_energy_eV_per_atom": -3.157, "energy_above_hull_meV_per_atom": 34, "band_gap_eV": 0.68, "gap_is_direct": false, "least_direct_gap_eV": 1.19, "density_g_per_cm3": 8.47, "volume_Å3_per_atom": 18.41, "magnetic_order_without_4f_moments": "none", "formation_energy_with_spin_orbit_eV_per_atom": -3.146, "band_gap_with_spin_orbit_eV": 0.66, "least_direct_gap_with_spin_orbit_eV": 1.18, "dimensions_of_bonding": 3, "is_polar": false, "nearest_neighbours_Å": {"Dy–O": 2.19, "Dy–Sb": 3.16}, "neighbours": {"Dy1": "4 O (2 at 2.23, 1 at 2.25 and 1 at 2.60 Å) and 4 Sb (2 at 3.36 and 2 at 3.40 Å)", "Dy2": "4 O (1 at 2.20, 2 at 2.26 and 1 at 2.41 Å) and 2 Sb at 3.16 Å [DyO₄, with angles of 84, 99, 117 and 175°]", "Dy3": "4 O (1 at 2.19, 2 at 2.24 and 1 at 2.30 Å) and 2 Sb at 3.21 Å [DyO₄, with angles of 84, 102, 118 and 168°]", "Sb": "8 Dy at 3.16 to 3.40 Å", "O1": "4 Dy (1 at 2.20, 2 at 2.24 and 1 at 2.60 Å)", "O2": "4 Dy (1 at 2.19, 2 at 2.23 and 1 at 2.25 Å)", "O3": "4 Dy (2 at 2.26, 1 at 2.30 and 1 at 2.41 Å)"}, "shortest_distances_of_other_pairs_Å": {"Dy–Dy": 3.48, "Sb–Sb": 3.85}, "lowest_mixture_of_other_formulas": [{"formula": "Dy2O3", "space_group": "Ia-3", "share_of_atoms": 0.714, "formation_energy_eV_per_atom": -3.911, "structure_is_from": "the Materials Project"}, {"formula": "DySb", "space_group": "Fm-3m", "share_of_atoms": 0.286, "formation_energy_eV_per_atom": -1.387, "structure_is_from": "the Materials Project"}], "energy_above_that_mixture_meV_per_atom": 34}, "structure": {"cell": {"a": 13.045, "b": 3.853, "c": 11.672, "beta": 118.55}, "sites": [["Dy", "4i", 0.1203, 0, 0.4414], ["Dy", "4i", 0.129, 0, 0.9001], ["Dy", "4i", 0.3442, 0, 0.7934], ["Sb", "4i", 0.3802, 0, 0.3189], ["O", "4i", 0.063, 0, 0.195], ["O", "4i", 0.3106, 0, 0.5908], ["O", "4i", 0.3376, 0, 0.9865]], "relaxed_in": "r²SCAN", "before_relaxation": {"source": "a calculated one from the Materials Project", "space_group": "C2/m", "cell": {"a": 13.141, "b": 3.869, "c": 11.779, "beta": 118.28}, "sites": [["Dy", "4i", 0.1207, 0, 0.4429], ["Dy", "4i", 0.128, 0, 0.9016], ["Dy", "4i", 0.3421, 0, 0.7925], ["Sb", "4i", 0.3823, 0, 0.3194], ["O", "4i", 0.0633, 0, 0.1921], ["O", "4i", 0.3103, 0, 0.5911], ["O", "4i", 0.3354, 0, 0.9841]]}}, "notes_on_the_results": {"notes": ["With a gap as narrow as this crystal's, r²SCAN can put the wrong valley lowest, as it does in Ge.", "Through its 4 O, Dy1 shares edges with 4 Dy, and corners with 4 Dy (Dy–O–Dy 102 to 119°). Through their 4 O, Dy2 and Dy3 each share edges with 2 Dy, and corners with 8 Dy (Dy–O–Dy 99 to 119°). That count leaves out Sb.", "The formation energy is relative to hcp Dy (taken without spin, though weak 5d moments would lower that metal by about 20 meV per atom in r²SCAN with 4f frozen), rhombohedral Sb and O₂ molecules.", "The relaxed crystal is itself among the listed phases, one from the Materials Project, and the Materials Project or the COD lists a sample in its space group.", "No moments survive from a start with parallel spins.", "The band gap is indirect, from the zone-boundary point k = (0, 0, 0.5) to a point near k = (1, 0.33, 0). The least direct gap lies at a point near k = (0.83, 0, −0.83). Here k is in the reciprocal axes of the conventional cell.", "In VASP's r²SCAN, the gap with spin–orbit coupling is 0.66 eV, against 0.69 eV without it.", "At its size, the gap in r²SCAN is typically 20 to 40% too narrow, by our tests, and can be under half the real one."]}, "run_times": {"relaxation_and_ground_state": ["The learned potential PET-OMat, first guess at the structure, which DFT may not use (14 atoms): 9 s on 4 vCPUs (AMD EPYC).", "Our DFT code, r²SCAN single point, 2 runs (14 atoms): 12 s (36 k-points, spin-polarised) and 23 s (160 k-points) on 4 vCPUs (AMD EPYC).", "Our DFT code, r²SCAN relaxation (14 atoms, 80 k-points, 6 steps): 12 s on 16 vCPUs (AMD EPYC).", "Our DFT code, r²SCAN single point with band energies, 2 runs (14 atoms, 108 k-points): 11 s (bands at 49 k-points) and 16 s (bands at 157 k-points) on 16 vCPUs (AMD EPYC)."]}}